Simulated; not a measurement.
{"formula": "LaAu3Zn4", "space_group": "P4/mmm", "property": "optical response and colour of a metal", "method": {"name": "r²SCAN", "program": "dft", "known_error": "In our tests on 21 metals, its reflectance near 633 nm missed the measured one by 4 percentage points in the median, but by 19 to 28 in copper, TiN and AuAl₂, and in an earlier test by 38 in VN."}, "notes": ["The spectrum is that of independent particles, without local fields or spin–orbit coupling. The free electrons' damping isn't calculated, but taken as 0.1 eV. The transitions between bands are smeared by 0.1 eV, and their lifetimes, which would smooth peaks and dips, are left out.", "A reflectance is a flat surface's at normal incidence, and the colour is that of its mirror reflection in daylight. They and ε are means over polarisations. The film is free-standing and has that mean ε, and the sunlight is AM1.5G. The sphere is far smaller than the wavelength, and a value for a range is a mean over photon energy.", "r²SCAN puts the filled d bands of Au too high, so any transitions from them begin too low, in a true metal by some tenths of an eV. r²SCAN misplaces the f levels of La, so the transitions from or to them are unreliable.", "The lowest plasmon is taken as the first energy at which ε₁ rises through zero with an ε₂ under 2, or under 5 if that zero is sharp. The strongest peak of energy loss can lie far higher. Over 8 eV ε₁ often grazes zero, so the plasmon can be many eV wide, and another zero could have counted. Its energy hasn't been tested against measurement."], "structure": {"cell": {"a": 4.209, "c": 8.954}, "sites": [["La", "1a", 0, 0, 0], ["Au", "1b", 0, 0, 0.5], ["Au", "2h", 0.5, 0.5, 0.1546], ["Zn", "4i", 0, 0.5, 0.3297]], "relaxed_in": "r²SCAN", "starting_structure": "a calculated one from the Alexandria database"}, "values": {"unscreened_plasma_energy_of_free_electrons_eV": 5.61, "least_unscreened_plasma_energy_over_polarisations_eV": 4.65, "polarisation_of_plasmon_and_onset": "across c", "lowest_plasmon_eV": 11.09, "interband_onset_eV": null, "reflectance_percent": {"450 nm": 61, "550 nm": 65, "633 nm": 72, "650 nm": 73}, "permittivity_at_633_nm": {"ε1": -13, "ε2": 12}, "interband_ε2": {"0.5 eV": 103, "0.75 eV": 72, "1 eV": 52, "1.25 eV": 30, "1.5 eV": 18, "2 eV": 11, "3 eV": 7.4, "5 eV": 6.1}, "plasmonic_quality_−ε1/ε2_at_633_nm": 1.1, "colour_CIELAB": {"L*": 85, "a*": 3, "b*": 4, "C*": 5}, "sunlight_absorbed_by_an_opaque_piece_percent": 26, "daylight_through_a_10_nm_film_percent": 32, "width_of_hyperbolic_range_eV": 0.0, "absorption_of_a_small_sphere_in_water_um2_per_um3": {"400 to 700 nm": 21, "700 to 1350 nm": 2.8}, "mean_interband_ε2_from_800_to_2500_nm": 52}, "ground_state": {"method": "r²SCAN", "program": "dft", "energy_above_hull_meV_per_atom": 51, "magnetic_order": "none"}, "notes_on_the_results": {"notes": ["The free electrons' plasma energy is 5.61 eV (6.0 across c and 4.7 along c). The plasmon is given for light polarised across c, where the crystal conducts best. With the transitions between bands, the lowest plasmon lies at 11.09 eV, where that polarisation's ε₁ rises through zero and ε₂, with the free electrons' part, is 1.4.", "Up to 8 eV, the mean ε₂ of the transitions between bands has a local peak of 6.1 at 5.1 eV. For light polarised across c, the ε₂ of the transitions between bands is already over 1 at 0.3 eV, the lowest energy that is looked at, so no onset is given. A clear window, in which it stays under 1 just above the plasmon, is looked for only where the plasmon lies under 5 eV.", "At 633 nm, depending on the polarisation, it reflects 70% across c and 76% along c, a contrast of 6 points.", "Between 0.5 and 5 eV, a small sphere of it in water absorbs with its most prominent peak at 4.16 eV, where its cross-section for each volume is 82 μm² per μm³ and ε is −1.9 + 4.5i for the polarisation that absorbs most. The sphere's plasmon needs ε₁ near −3.5 and a small ε₂."]}, "run_times": {"this_property": ["r²SCAN single point with independent-particle optics (8 atoms, 384 k-points, 192-point k-mesh for the optics, 120 bands, k·p interpolation between the k-points): 69 s on 4 vCPUs (AMD EPYC)."]}}